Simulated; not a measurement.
{"formula": "ScThI6", "space_group": "P-31m", "property": "Bader charges", "method": {"name": "r²SCAN+rVV10, with Bader's analysis of the density", "program": "our DFT code", "known_error": "In our tests on over 100 crystals, our DFT code's and VASP's mean charges of an element differed by 0.01 e in the median, and by about 0.3 e at most, in perchlorates, where our DFT code's match a calculation with all the electrons."}, "notes": ["A Bader charge is not an oxidation state: in a salt it's usually smaller, and in an alloy it also counts how the atoms share the space.", "Our own script averages the atoms' charges, and gives any maximum of the density on a bond between two like atoms of a non-metal or metalloid to those atoms.", "The values leave out spin–orbit coupling.", "The remaining notes are on the crystal's structure and ground state.", "Without a U, the gap in r²SCAN+rVV10 of a compound with moments on an open d shell can be several times too narrow.", "r²SCAN+rVV10 can choose the wrong magnetic order, or give one to a crystal that really has none."], "structure": {"cell": {"a": 7.385, "c": 7.143}, "sites": [["Sc", "1a", 0, 0, 0], ["Th", "1b", 0, 0, 0.5], ["I", "6k", 0.3296, 0, 0.2346]], "relaxed_in": "r²SCAN+rVV10", "starting_structure": "a calculated one from the Alexandria database"}, "values": {"mean_charges_e": {"Sc": 1.57, "Th": 2.1, "I": -0.61}, "mean_basin_volumes_Å3": {"Sc": 12.5, "Th": 23.3, "I": 49.7}}, "ground_state": {"method": "r²SCAN+rVV10", "program": "our DFT code", "energy_above_hull_meV_per_atom": 10, "magnetic_order": "antiferromagnetic"}, "notes_on_the_results": {"notes": ["The remaining notes are on the crystal's structure and ground state.", "The crystal's relaxation began in space group C2/m with 8 atoms in the primitive cell, and ended within 0.03 Å of the higher symmetry of space group P-31m."]}, "run_times": {"this_property": ["Our DFT code, r²SCAN+rVV10 single point with Bader charges (16 atoms, 72 k-points, spin-polarised): 3.3 min on 16 vCPUs (Intel Xeon)."]}}